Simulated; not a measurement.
{"formula": "C8H9NO6", "space_group": "P-1", "property": "Bader charges", "method": {"name": "r²SCAN+rVV10, with Bader's analysis of the density", "program": "our DFT code", "known_error": "In our tests on over 100 crystals, our DFT code's and VASP's mean charges of an element differed by 0.01 e in the median, and by about 0.3 e at most, in perchlorates, where our DFT code's match a calculation with all the electrons."}, "notes": ["Sites are numbered by element in the order of the structure's list, and are given only where an element's atoms differ by 0.05 e or more.", "A Bader charge is not an oxidation state: in a salt it's usually smaller, and in an alloy it also counts how the atoms share the space.", "Our own script averages the atoms' charges, and gives any maximum of the density on a bond between two like atoms of a non-metal or metalloid to those atoms.", "The remaining notes are on the crystal's structure and ground state.", "In a crystal of molecules, the gap in r²SCAN+rVV10 was typically 35 to 45% narrower than by G₀W₀ in our tests."], "values": {"mean_charges_e": {"C": 0.72, "H": 0.34, "O": -1.24, "N": -1.37}, "charges_of_unlike_sites_e": {"C1": -0.03, "C2": 0.03, "C3": -0.01, "C4": 1.74, "C5": 0.43, "C6": 1.32, "C7": 1.72, "C8": 0.53, "H1": 0.12, "H2": 0.1, "H3": 0.66, "H4": 0.07, "H5": 0.16, "H6": 0.66, "H7": 0.53, "H8": 0.65, "H9": 0.11, "O1": -1.22, "O2": -1.24, "O3": -1.25, "O4": -1.2, "O5": -1.27, "O6": -1.25}, "mean_basin_volumes_Å3": {"C": 8.0, "H": 4.0, "O": 16.2, "N": 13.8}}, "structure": {"cell": {"a": 5.784, "b": 6.619, "c": 12.403, "alpha": 75.63, "beta": 80.53, "gamma": 68.13}, "sites": [["C", "2i", 0.0166, 0.2907, 0.359], ["C", "2i", 0.0348, 0.4801, 0.2816], ["C", "2i", 0.146, 0.2109, 0.453], ["C", "2i", 0.184, 0.766, 0.9588], ["C", "2i", 0.1855, 0.5817, 0.3019], ["C", "2i", 0.302, 0.3174, 0.4727], ["C", "2i", 0.4315, 0.964, 0.811], ["C", "2i", 0.4419, 0.7587, 0.9035], ["H", "2i", 0.0668, 0.4534, 0.7923], ["H", "2i", 0.1007, 0.7922, 0.6573], ["H", "2i", 0.1278, 0.2364, 0.0701], ["H", "2i", 0.1374, 0.0646, 0.5136], ["H", "2i", 0.2125, 0.7274, 0.2472], ["H", "2i", 0.3811, 0.0869, 0.6541], ["H", "2i", 0.4212, 0.5832, 0.4095], ["H", "2i", 0.4852, 0.1958, 0.9545], ["H", "2i", 0.5169, 0.6142, 0.864], ["O", "2i", 0.0368, 0.7642, 0.8893], ["O", "2i", 0.1309, 0.7701, 0.0571], ["O", "2i", 0.361, 0.9573, 0.7177], ["O", "2i", 0.3967, 0.2701, 0.0167], ["O", "2i", 0.429, 0.2565, 0.5572], ["O", "2i", 0.4942, 0.1121, 0.825], ["N", "2i", 0.3145, 0.4993, 0.394]], "relaxed_in": "r²SCAN+rVV10", "starting_structure": "a measured one from the Crystallography Open Database"}, "ground_state": {"method": "r²SCAN+rVV10", "program": "our DFT code", "energy_above_hull_meV_per_atom": 171, "magnetic_order": "none"}, "notes_on_the_results": {"notes": ["The remaining notes are on the crystal's structure and ground state.", "Its volume ends 8% smaller than in the measured structure from which it began. The calculation leaves out thermal and zero-point expansion."]}, "run_times": {"this_property": ["Our DFT code, r²SCAN+rVV10 single point with Bader charges (48 atoms, 120 k-points): 23 s on 16 vCPUs (AMD EPYC)."]}}